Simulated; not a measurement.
{"formula": "FeRuPtAl", "space_group": "F-43m", "property": "magnetocrystalline anisotropy and orbital moments", "method": {"name": "r²SCAN with spin–orbit coupling, by second variation with a local stand-in for r²SCAN's exchange–correlation kernel in the spins' response", "program": "dft", "known_error": "We haven't tested its orbital moments against measurements."}, "notes": ["Orbital moments are means over a site's atoms, within atomic spheres, in second variation, and positive where parallel to the atom's spin.", "The finest k-mesh has 729 points, with 43 empty bands and a smearing of 0.1 eV.", "The remaining notes are on the crystal's structure and ground state.", "r²SCAN puts the magnetic metals Cr, Fe and Co too low in energy beside many of their compounds, so one that has been made can seem unstable, most of all where that element is among its competing phases.", "The magnetic orders were compared without spin–orbit coupling, which is strong on Ru, and can change which is lowest.", "r²SCAN can give a metal moments that are too large, or that the real one lacks, and can choose the wrong order."], "structure": {"cell": {"a": 6.025}, "sites": [["Fe", "4a", 0, 0, 0], ["Ru", "4c", 0.25, 0.25, 0.25], ["Pt", "4d", 0.75, 0.75, 0.75], ["Al", "4b", 0.5, 0.5, 0.5]], "relaxed_in": "r²SCAN", "starting_structure": "a calculated one from the Alexandria database"}, "values": {"anisotropy_constant_MJ_per_m3": null, "spin_magnetisation_T": 0.97, "orbital_moments_μB": {"spins along a": {"Fe": 0.034, "Pt": 0.066}}}, "ground_state": {"method": "r²SCAN", "program": "dft", "energy_above_hull_meV_per_atom": 6, "magnetic_order": "ferromagnetic"}, "notes_on_the_results": {"notes": ["Spin–orbit coupling is added to the collinear state by second variation. In r²SCAN the spin moments within atomic spheres are Fe 3.36, Ru 0.92, Pt 0.30 μB.", "The crystal and its order are cubic, so to second order in the coupling no direction is favoured. The fourth-order constant that is left isn't calculated. In a metal it is usually some hundredths of a MJ/m³, but can be much more where an atom has a large orbital moment."]}, "run_times": {"this_property": ["r²SCAN single point with force-theorem magnetic anisotropy (4 atoms, 9×9×9 k-mesh, spin-polarised): 18 s on 4 vCPUs (Intel Xeon)."]}}